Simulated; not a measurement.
{"formula": "Ba4PtTi2O10", "space_group": "Cmce", "property": "point defect", "of": {"defect": "Ba vacancy", "site": ["Ba", "8f", 0, 0.2346, 0.1049]}, "method": {"name": "DD-RSH-CAM supercell at one k-point, with the atoms held where r²SCAN left them after a search in PBEsol, and corrected for its size", "program": "VASP 6.6.1, with our DFT code for the band gap and the permittivities, and pydefect 0.10.1 for the correction"}, "notes": ["Only the nearest neighbours are listed, so longer bonds may be left out.", "The remaining notes are on the crystal's structure and ground state.", "In our tests on compounds of Rh, Ir, Pd, Pt or Au with oxygen or a halogen, the gap in r²SCAN was typically 30 to 50% narrower than HSE06's, which may itself be too wide.", "With spin–orbit coupling a gap in r²SCAN is usually too narrow, so it needn't be nearer the real one than the gap without."], "caution": "Some of these results are doubtful; see the notes after them.", "structure": {"cell": {"a": 5.786, "b": 13.403, "c": 13.134}, "sites": [["Ba", "8f", 0, 0.0306, 0.3593], ["Ba", "8f", 0, 0.2346, 0.1049], ["Pt", "4a", 0, 0, 0], ["Ti", "8f", 0, 0.1368, 0.8444], ["O", "8e", 0.25, 0.3767, 0.25], ["O", "8f", 0, 0.0352, 0.151], ["O", "8f", 0, 0.2302, 0.351], ["O", "16g", 0.2251, 0.1095, 0.9615]], "relaxed_in": "r²SCAN", "starting_structure": "a calculated one from the Materials Project"}, "values": {"host_band_gap_eV": 5.16, "stable_charges": null, "transition_levels": [{"charges": "+2/0", "above_valence_band_eV": null, "below_conduction_band_eV": null}, {"charges": "0/-1", "above_valence_band_eV": 1.0, "below_conduction_band_eV": 4.16}, {"charges": "-1/-2", "above_valence_band_eV": 1.48, "below_conduction_band_eV": 3.68}]}, "ground_state": {"method": "r²SCAN", "program": "our DFT code", "energy_above_hull_meV_per_atom": 0, "magnetic_order": "none"}, "notes_on_the_results": {"notes": ["Charges from +2 to −2 were calculated, in a supercell of 102 atoms whose images lie 11.0 Å apart. There, at one mean-value k-point, away from Γ, VASP relaxed 43 defect structures with PBEsol, and then, with r²SCAN, the best at each charge that the defect held. A relaxation stops, often at its first step in the second functional, once it is predicted to gain under 4 meV more in the first or 8 meV in the second, and that gain is counted. One that runs out of steps may have up to 50 meV left. The size correction (after Kumagai and Oba) uses a static permittivity of 17 to 35 by axis. Of two sites it is on the one that is lowest at a charge of −2, by 0.51 eV in PBEsol. Its other charges were started only there, and on another site its levels may differ.", "VASP then ran DD-RSH-CAM on five of the defect's structures and on the perfect cell, with the atoms held. Those are the states that were stable in r²SCAN or might become so, and the hybrid hasn't tested any other charge. The valence-band top is the perfect cell's highest level, moved by r²SCAN's step from its k-point to the true top, and the gap of 5.2 eV is DD-RSH-CAM's by our DFT code. These values leave out spin–orbit coupling, which narrows the ground state's gap by 0.11 eV. DD-RSH-CAM's share of exact exchange falls from 100% at short range to 22% at long range, which is the inverse of the crystal's electronic permittivity, and is half way between at 0.3 Å. Where a band edge is made of d levels whose shell isn't full, DD-RSH-CAM's gap can be far too wide: by 1 to 3 eV in the monoxides from MnO to NiO (Liu et al., 2020, J. Phys.: Condens. Matter 32, 015502). In our tests it is 0.7 eV too wide in TiO₂, whose shell is empty, and in LiCoO₂, whose cobalt has no moment, it is 6.5 eV where HSE06 gives 4.2.", "As the Fermi level rises through the gap, the defect's charge seems to go from +2 to 0, then −1, then −2. (+2/0) isn't settled: at a charge of +1, its electron might trap itself in so polar a crystal, and no distortion that would trap it was calculated. Whatever that state's energy, the charges +2 and 0 cross 0.83 eV above the valence-band top and 4.32 eV below the conduction-band bottom. The charge of 0 may not be stable at all, since the state at a charge of +1 may lie lower. (0/−1) lies 1.00 eV above the valence-band top and 4.16 eV below the conduction-band bottom. (−1/−2) lies 1.48 eV above the valence-band top and 3.68 eV below the conduction-band bottom.", "Counting from the valence-band top, the study from r²SCAN's energies, in HSE06's gap of 3.7 eV, has (0/−1) not settled; (−1/−2) at 0.92 eV. That puts (−1/−2) 2.79 eV below HSE06's conduction-band bottom. That study's energy at a charge of −1 isn't plain r²SCAN's, whose self-interaction tends to spread a carrier. The trapped hole's energy is taken from its orbital, as calculated in the same structure without that carrier.", "At a charge of −2, its 10 nearest O (at first 2.74 to 3.23 Å away) move by up to 0.3 Å outwards. At a charge of −1, with one unpaired electron and 61% of the atoms' spin on one O, its 10 nearest O (at first 2.74 to 3.23 Å away) move by 0.1 to 0.3 Å outwards. At a charge of 0, one O atom nearby moves 1.2 Å, and then has 1 O at 1.50 Å. At a charge of +2, one O atom nearby moves 1.2 Å, and then has 1 O at 1.49 Å, while 2 other O atoms move 0.7 to 0.8 Å towards the site, and 4 atoms have between them formed 2 O–O bonds of 1.49 Å.", "At a charge of 0, DD-RSH-CAM leaves a force of 1.3 eV/Å, net of any in the perfect cell, on an atom, so that state might gain up to some tenths of an eV by relaxing. With self-interaction taken out, the study in r²SCAN traps a hole 0.92 eV from the valence-band top, at a charge of −1. Methods can differ by half an eV or more on such a carrier, even on one structure.", "At a charge of +2 at least one starting structure didn't settle, or rearranged the whole cell, and is left out. At a charge of 0 or above, the vacancy's holes can bond the anions around it in many ways. So further starting structures brought those anions together, or moved one towards the empty site. The most promising new structures, if any, were also relaxed in r²SCAN, and count where it finds them clearly lower. A still lower one isn't ruled out.", "The study in r²SCAN has these doubts, which the hybrid hasn't tested. With the Fermi level at the conduction-band bottom, Pt on Ba's site and a distant vacancy of Pt together cost 3.1 eV less, so there this vacancy may turn into such a pair.", "The remaining notes are on the crystal's structure and ground state.", "The ground state's band edges weren't searched for again with spin–orbit coupling, so its gap with that may be too wide."], "on_the_method": {"known_error": "This sort of defect wasn't checked systematically, but donors' levels deeper than 0.1 eV were 0.4 eV from measured ones on average, and anion vacancies' 0.2 eV."}}, "run_times": {"this_property": ["Our DFT code, r²SCAN DFPT permittivity and Born charges with their ground state (34 atoms, 30 k-points, further k-points of its own for the field's response): 55 s on 16 vCPUs (AMD EPYC).", "Our DFT code, RPA@r²SCAN dielectric matrix at one q-point with its ground state (34 atoms, 3 k-points, 2,124 empty bands, 100 eV screening cutoff): 1.7 min on 16 vCPUs (Intel Xeon).", "Our DFT code, DD-RSH-CAM single point (34 atoms, 24 k-points): 2.8 min on 32 vCPUs (AMD EPYC).", "Our DFT code, DD-RSH-CAM's screened stand-in single point with band energies (34 atoms, 24 k-points, bands at 1 k-point): 3.2 min on 32 vCPUs (AMD EPYC).", "Our DFT code, HSE06 single point with band energies (34 atoms, 24 k-points, bands at 1 k-point): 3.3 min on 32 vCPUs (AMD EPYC).", "Our DFT code, r²SCAN single point with band energies (34 atoms, 75 k-points, bands at 4 k-points): 15 s on 16 vCPUs (AMD EPYC).", "Our DFT code, r²SCAN DFPT Γ-point phonons, permittivity and Born charges with their ground state (34 atoms, 30 k-points, further k-points of its own for the field's response): 3.3 min on 16 vCPUs (AMD EPYC).", "pydefect, finite-size charge corrections, 40 runs: 2 to 5 s each on 4 vCPUs, summing to 1.9 min.", "Its runs, timed or not, include those on the perfect crystal, and the semilocal search for the defect's structures."]}}